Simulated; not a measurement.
{"formula": "V7W", "space_group": "R-3m", "property": "relaxed structure and formation energy", "method": {"name": "r²SCAN", "program": "dft", "known_error": "On magnetic metals in our tests, it missed measured formation enthalpies by 0.08 eV per atom and volumes by 2% on average. Its competing phases and elements may have used any of our builds. Put on one zero, their energies agreed within 0.13 meV per atom in nine of ten, but about one magnetic run in fifty ended in another state."}, "notes": ["A learned potential took the relaxation's first steps, and DFT finished it. No distortion of lower symmetry was looked for, except any that an order of spins or orbitals brings, so the crystal may be unstable against one.", "The values with spin–orbit coupling rest on a further run, with no atom moved and the spins started along c. All the others leave it out.", "The hull is built from a list of measured and predicted phases of these elements, in the same method. Most of those were relaxed by a learned potential and then loosely by DFT, which in a few left the potential's cell as it was.", "In our tests the cohesive energies of 22 transition metals missed by 0.4 eV per atom on average, and a compound carries its elements' errors in proportion.", "The states at the Fermi level are averaged over about 0.1 eV.", "A label such as V1 counts that element's sites, in the structure's order.", "The formation energy is relative to bcc V and bcc W.", "Our list of phases has no other structure of this formula, so none was compared."], "caution": "Some of these results are doubtful; see the notes after them.", "values": {"formation_energy_eV_per_atom": -0.022, "energy_above_hull_meV_per_atom": 9, "cohesive_energy_eV_per_atom": 5.11, "band_gap_eV": 0.0, "states_at_fermi_level_per_eV_per_atom": 1.18, "unenhanced_sommerfeld_coefficient_mJ_per_K2_per_mol_of_atoms": 2.79, "density_g_per_cm3": 8.19, "volume_Å3_per_atom": 13.69, "magnetic_order": "antiferromagnetic", "kind_of_order_is_decided_in_this_method": false, "net_moment_μB_per_formula_unit": 0.0, "formation_energy_with_spin_orbit_eV_per_atom": -0.018, "band_gap_with_spin_orbit_eV": 0.0, "states_at_fermi_level_with_spin_orbit_per_eV_per_atom": 1.2, "dimensions_of_bonding": 3, "is_polar": false, "nearest_neighbours_Å": {"V–V": 2.58, "V–W": 2.62}, "neighbours": {"V1": "13 V (7 at 2.58 to 2.60 and 6 at 3.00 to 3.03 Å) and 1 W at 2.62 Å", "V2": "11 V (7 at 2.60 to 2.64 and 4 at 2.99 to 3.04 Å) and 3 W (1 at 2.62, 1 at 3.00 and 1 at 3.03 Å)", "V3": "13 V (7 at 2.58 to 2.62 and 6 at 2.99 to 3.04 Å) and 1 W at 2.62 Å", "W": "13 V (7 at 2.62, 3 at 3.00 and 3 at 3.03 Å) and 1 W at 2.66 Å"}, "lowest_mixture_of_other_formulas": [{"formula": "V9W", "space_group": "P2_1/m", "share_of_atoms": 0.893, "formation_energy_eV_per_atom": -0.027, "structure_is_by_analogy": true}, {"formula": "V2W", "space_group": "P-3m1", "share_of_atoms": 0.107, "formation_energy_eV_per_atom": -0.06, "structure_is_from": "Alexandria"}], "energy_above_that_mixture_meV_per_atom": 9}, "structure": {"cell": {"a": 8.506, "c": 10.488}, "sites": [["V", "6c", 0, 0, 0.1232], ["V", "18h", 0.166, 0.834, 0.2074], ["V", "18h", 0.1654, 0.8346, 0.9572], ["W", "6c", 0, 0, 0.3732]], "relaxed_in": "r²SCAN", "before_relaxation": {"source": "a calculated one from the Alexandria database", "space_group": "R-3m", "cell": {"a": 8.532, "c": 10.532}, "sites": [["V", "6c", 0, 0, 0.1228], ["V", "18h", 0.1658, 0.8342, 0.2075], ["V", "18h", 0.1657, 0.8343, 0.9577], ["W", "6c", 0, 0, 0.3728]]}}, "notes_on_the_results": {"notes": ["The relaxed crystal is itself among the listed phases, one from Alexandria.", "The magnetic order is undecided, since the lowest states are too close to rank with confidence. DFT often gives a metal weak moments that the real one lacks, so this one's may not be real."]}, "run_times": {"relaxation_and_ground_state": ["The learned potential PET-OMat, first guess at the structure, which DFT may not use (16 atoms): 10 s on 4 vCPUs (Intel Xeon).", "r²SCAN single point, 15 runs: from 16 s (16 atoms, 175 k-points, light settings) to 2.8 min (16 atoms, 54 k-points, spin-polarised) on 4 vCPUs, summing to 20 min.", "r²SCAN single point (16 atoms, 500 k-points, spin-polarised): 4 s on one H100 GPU.", "r²SCAN single point (16 atoms, 500 k-points, spin-polarised): 30 s on 16 vCPUs (Intel Xeon 6975P-C).", "r²SCAN relaxation, 3 runs: from 37 s (16 atoms, 432 k-points, 7 steps) to 2.7 min (16 atoms, 196 k-points, spin-polarised, 6 steps) on 4 vCPUs, summing to 5.6 min.", "r²SCAN relaxation, 2 runs (16 atoms, 7 steps): 4 s (500 k-points) and 7 s (196 k-points, spin-polarised) on one H100 GPU.", "r²SCAN relaxation (16 atoms, 196 k-points, spin-polarised, 6 steps): 65 s on 16 vCPUs (AMD EPYC).", "r²SCAN single point, 3 runs (16 atoms, 175 k-points, spin-polarised, light settings): 19 to 26 min each on 4 vCPUs (Intel Xeon), summing to 64 min.", "r²SCAN single point (16 atoms, 175 k-points, spin-polarised, light settings): 11 s on one H100 GPU.", "r²SCAN single point with band energies (32 atoms, 6×6×6 k-mesh, bands at 65 k-points, spin-polarised): 73 s on 16 vCPUs (AMD EPYC).", "r²SCAN single point with density of states (32 atoms, 50 k-points, 400-point k-mesh for the density of states, spin-polarised): 77 s on 4 vCPUs (Intel Xeon 6975P-C).", "r²SCAN+SOC single point with density of states (32 atoms, 50 k-points, 400-point k-mesh for the density of states): 9 s on one H100 GPU.", "Together these used 6.9 vCPU-hours and 36 s of an H100."]}}